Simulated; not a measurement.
{"formula": "Ba2RhZn3", "space_group": "Fmmm", "property": "plasma frequency and Fermi velocity", "method": {"name": "r²SCAN", "program": "The DFT code and BoltzTraP2 26.3.1", "known_error": "In our tests on 28 metals, its plasma frequencies missed the measured ones by 13% in the median and were mostly too high, most of all in the magnets Fe and FeSn, at 1.7 and 2.6 times the measured."}, "notes": ["BoltzTraP2 interpolated the bands from 5267 irreducible k-points. The sums over the Fermi surface are at 300 K, without spin–orbit coupling. The plasma frequency is Drude's, unscreened. All electrons are taken to have one mean free path λ, which isn't calculated. Correlations that make electrons heavier are left out."], "values": {"plasma_frequency_eV": 3.55, "rms_fermi_velocity_1e5_m_per_s": 4.08, "resistivity_times_mean_free_path_1e-16_ohm_m2": 18.2, "lowest_plasma_frequency_eV": 2.6, "highest_plasma_frequency_eV": 4.14, "resistivity_times_mean_free_path_along_best_axis_1e-16_ohm_m2": 14.2, "resistivity_times_mean_free_path_along_worst_axis_1e-16_ohm_m2": 27.7}, "structure": {"cell": {"a": 9.134, "b": 9.235, "c": 15.269}, "sites": [["Ba", "8f", 0.25, 0.25, 0.25], ["Ba", "8h", 0, 0.2435, 0], ["Rh", "8i", 0, 0, 0.1609], ["Zn", "8i", 0, 0, 0.3244], ["Zn", "16n", 0.2444, 0, 0.086]], "relaxed_in": "r²SCAN", "starting_structure": "a calculated one from the Alexandria database"}, "ground_state": {"method": "r²SCAN", "program": "dft", "energy_above_hull_meV_per_atom": 79, "magnetic_order": "none"}, "notes_on_the_results": {"notes": ["The plasma frequency is 4.14 eV along a, 3.73 along c and 2.60 along b, with a root mean square of 3.55. On their own k-mesh, these sums have 0.78 states per eV and atom at the Fermi level.", "The resistivity times λ is 14.2 × 10⁻¹⁶ Ω m² along a, 17.1 along c and 27.7 along b, with a harmonic mean of 18.2."]}, "run_times": {"this_property": ["r²SCAN single point with band energies, 14 runs (12 atoms, 147 k-points): from 12 s (bands at 50 k-points) to 91 s (bands at 1,756 k-points) on 16 vCPUs (AMD EPYC), summing to 10 min.", "BoltzTraP2, band interpolation and Boltzmann transport, 5 runs (12 atoms, 6 bands): from 3 s (50 irreducible k-points) to 20 s (2,032 irreducible k-points) on 4 vCPUs (AMD EPYC), summing to 36 s.", "BoltzTraP2, band interpolation and Boltzmann transport (12 atoms, 6 bands, 5,267 irreducible k-points): 83 s on 32 vCPUs (Intel Xeon).", "Together these used 3.5 vCPU-hours."]}}